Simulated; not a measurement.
{"formula": "V3O4F2", "space_group": "Pmn2_1", "property": "a calculation that gave no result", "of": {"calculation": "a fit to the energies of spin orders", "settings": {"transition": "Curie"}}, "method": {"name": "a fit to the energies of spin orders, for the crystal as relaxed in r²SCAN+U (U = 1 eV on V)", "program": "The DFT code for the ground state"}, "notes": ["The remaining notes are on the crystal's structure and ground state.", "In our tests on oxides, the gap in r²SCAN with a U missed measured ones by 0.5 eV on average, and was about as often too wide as too narrow.", "r²SCAN+U can choose the wrong magnetic order, or give one to a crystal that really has none."], "structure": {"cell": {"a": 3.017, "b": 4.606, "c": 13.656}, "sites": [["V", "2a", 0, 0.1911, 0], ["V", "2a", 0, 0.2548, 0.3271], ["V", "2a", 0, 0.3034, 0.6513], ["O", "2a", 0, 0.5235, 0.0913], ["O", "2a", 0, 0.5521, 0.7566], ["O", "2a", 0, 0.9292, 0.8926], ["O", "2a", 0, 0.9911, 0.5653], ["F", "2a", 0, 0.5828, 0.4273], ["F", "2a", 0, 0.9253, 0.2254]], "relaxed_in": "r²SCAN+U (U = 1 eV on V)", "starting_structure": "a calculated one from the Materials Project"}, "ground_state": {"method": "r²SCAN+U", "program": "dft", "energy_above_hull_meV_per_atom": 16, "magnetic_order": "ferromagnetic"}, "notes_on_the_results": {"notes": ["The calculation in r²SCAN+U (U = 1 eV on V) gave no ordering temperature. The couplings were to be fitted to the energies of collinear orders. 13 runs were made, in cells of up to 36 atoms, of which 4 are left out, for moments that changed their sizes or directions. The k-meshes have 60 to 112 points. That leaves too few to fix the couplings, so there are no values. Spins that turn over or change size with their order don't follow a Heisenberg model.", "The remaining notes are on the crystal's structure and ground state.", "Another structure of this formula, one from the Materials Project in space group Pmn2_1 too but with its atoms arranged differently, lies 15 meV per atom below the crystal."]}, "run_times": {"this_calculation": ["r²SCAN+U single point, 10 runs (spin-polarised): from 23 s (18 atoms, 112 k-points) to 77 s (36 atoms, 60 k-points) on 16 vCPUs (AMD EPYC), summing to 8.5 min.", "r²SCAN+U single point, 3 runs (18 atoms, 112 k-points, spin-polarised): 37 to 49 s each on 4 vCPUs (AMD EPYC), summing to 2.2 min.", "Together these used 2.4 vCPU-hours."]}}